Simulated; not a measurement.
{"formula": "HgInAsSe", "space_group": "R3m", "property": "point defect", "of": {"defect": "Hg vacancy"}, "method": {"name": "r²SCAN+rVV10 supercell at one k-point, searched from several starting structures in PBEsol, corrected for its size, and set against HSE06's band edges", "program": "VASP 6.6.1, with our DFT code for the band edges and the permittivity, and pydefect 0.10.1 for the correction", "known_error": "This sort of defect wasn't checked systematically, but donors' levels deeper than 0.1 eV were 0.4 eV from measured ones on average, and anion vacancies' 0.6 eV, and localised holes were up to 0.8 eV too deep; formation energies were 0.5 eV off for Schottky and Frenkel pairs, nearly all in halides, and a like calculation of neutral oxygen vacancies was 0.8 eV off; those tests had no host whose gap r²SCAN closes."}, "notes": ["At a charge of 0 or above, the vacancy's holes can bond the anions around it in many ways. So further starting structures brought those anions together, or moved one towards the empty site. The most promising new structures, if any, were also relaxed in r²SCAN+rVV10, and count where it finds them clearly lower. A still lower one isn't ruled out.", "Only the nearest neighbours are listed, so longer bonds may be left out."], "caution": "Some of these results are doubtful; see the notes after them.", "structure": {"cell": {"a": 4.311, "c": 21.274}, "sites": [["Hg", "3a", 0, 0, 0], ["In", "3a", 0, 0, 0.4926], ["As", "3a", 0, 0, 0.1207], ["Se", "3a", 0, 0, 0.6159]], "relaxed_in": "r²SCAN+rVV10", "starting_structure": "a calculated one, made by putting other elements into a structure from the Materials Project or the Crystallography Open Database and relaxing it with the learned potential PET-OMat"}, "values": {"host_band_gap_eV": 0.2, "stable_charges": [0, -1], "further_charges_may_be_stable": true, "transition_levels": [{"charges": "0/-1", "above_valence_band_eV": null, "below_conduction_band_eV": null}], "formation_energy_with_fermi_level_at_valence_band_top_eV": {"+2": 2.3, "0": null, "-1": 2.01, "-2": 2.33}, "formation_energy_with_fermi_level_in_mid_gap_eV": 1.91, "growth_for_these_energies": {"favours_the_defect": "most", "chemical_potentials_from_elements_at_0_K_eV": {"Hg": 0.0}, "in_equilibrium_with": ["the phases into which the crystal would decompose, in its place", "elemental Hg"]}, "unpaired_electrons": {"-1": 1}}, "ground_state": {"method": "r²SCAN+rVV10", "program": "our DFT code", "energy_above_hull_meV_per_atom": 24, "magnetic_order": "none"}, "notes_on_the_results": {"notes": ["Charges from +2 to −2 were calculated, in a supercell of 48 atoms whose images lie 11.4 Å apart. There, at one mean-value k-point, away from Γ, VASP relaxed 23 defect structures with PBEsol, and then, with r²SCAN+rVV10, the best at each charge that the defect held. A relaxation stops, often at its first step in the second functional, once it is predicted to gain under 4 meV more in the first or 8 meV in the second, and that gain is counted. One that runs out of steps may have up to 50 meV left. The size correction (after Kumagai and Oba) uses a static permittivity of 16.0 to 18.5 by axis, from our DFT code's perturbation theory with r²SCAN. That functional gives this crystal next to no gap, so the permittivity is a rough one, from a coarse k-mesh that avoids the points of high symmetry.", "Aligned by the mean electrostatic potential, HSE06's valence-band top lies 0.18 eV below r²SCAN+rVV10's, and its conduction-band bottom 0.03 eV above r²SCAN+rVV10's, whose gap is 0.00 eV with the supercell's settings. Since its bands meet or nearly do, r²SCAN+rVV10's edges needn't be the same states as HSE06's, so whatever rests on them is rough. Spin–orbit coupling is left out, and may narrow that gap by up to a few tenths of an eV. Unless it is said below, a deep level stays put while those edges move, so its depth changes by that edge's shift.", "The level (0/−1) isn't given: a further hole may well be held like the one before it, but this method can't show how deeply. It isn't known whether the defect can turn positive.", "At a charge of −2, its nearest As (at first 2.57 Å away) moves about 0.45 Å inwards, and its 3 nearest Se (at first 2.71 Å away) move about 0.3 Å inwards. At a charge of −1 the defect has the localised hole. 47% of its orbital is on one As, with 19% in all on three Se nearby. The As's 3 bonds to In, of 2.61 Å, lengthen by 0.02 Å. The As moves 0.45 Å relative to those neighbours.", "At a charge of +2 it or the atoms near it can rearrange, but the best such structure that was found misses being stable by 0.31 eV where it comes nearest: one Se atom nearby moves 2.4 Å, into the empty site, and then has 1 Se at 2.40 Å and 1 As at 2.46 Å.", "These energies put the crystal 24 meV per atom above its competing phases of other formulas, which is within the functional's error, so it is taken as level with them, which narrows the chemical potentials' range or fixes them.", "These further numbers aren't settled. By r²SCAN+rVV10's own states, at +2, 0 and −2, without the trapped one, (+2/−2) lies 0.01 eV above the valence-band top.", "Whether the perfect crystal traps a hole as deeply isn't known.", "These numbers aren't settled, and are only for information. With the Fermi level at the valence-band top, the formation energy came out at 1.99 eV or less at a charge of 0. A bound isn't a run's energy, but that of the next charge with a weakly bound carrier added.", "The remaining notes are on the crystal's structure and ground state.", "The ground state's bands, in r²SCAN+rVV10, touch or overlap only slightly, and that functional can close a real gap."]}, "run_times": {"this_property": ["Our DFT code, r²SCAN single point, 2 runs (4 atoms): 4 s (108 k-points) and 31 s (2,048 k-points) on 4 vCPUs (AMD EPYC).", "Our DFT code, r²SCAN single point with band energies, 2 runs (4 atoms, 500 k-points): 13 s (bands at 3 k-points) and 22 s (bands at 213 k-points) on 4 vCPUs (AMD EPYC).", "Our DFT code, r²SCAN single point with band energies (4 atoms, 500 k-points, bands at 663 k-points): 14 s on 16 vCPUs (AMD EPYC).", "Our DFT code, HSE06 single point (4 atoms, 196 k-points): 37 s on 16 vCPUs (AMD EPYC).", "Our DFT code, HSE06 single point with band energies, 2 runs (4 atoms, 196 k-points, bands at 3 k-points): 47 to 57 s each on 16 vCPUs (AMD EPYC).", "Our DFT code, r²SCAN single point with band energies (4 atoms, 196 k-points, bands at 4 k-points): 4 s on 4 vCPUs (AMD EPYC).", "Our DFT code, r²SCAN DFPT permittivity and Born charges with their ground state (4 atoms, 64 k-points): 82 s on 4 vCPUs (AMD EPYC).", "Our DFT code, r²SCAN DFPT Γ-point phonons with their ground state (4 atoms, 64 k-points): 3.2 min on 4 vCPUs (AMD EPYC).", "pydefect, finite-size charge corrections, 21 runs: 2 to 4 s each on 4 vCPUs (AMD EPYC), summing to 48 s.", "Its runs, timed or not, include those on the perfect crystal, and any on an element, but not those behind its hull of competing phases."]}}